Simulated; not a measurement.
{"formula": "Bi2MnRuO8", "space_group": "Cmmm", "property": "Mössbauer parameters", "of": {"nucleus": "99Ru"}, "method": {"name": "r²SCAN", "program": "dft", "known_error": "In our tests its isomer shifts missed 11 measured ones by 0.06 mm/s on average, of a range of 1.9."}, "notes": ["The parameters are for atoms at rest. Velocities are for the γ ray of 89.4 keV. They are calculated without the U, on the structure and in the magnetic order that r²SCAN+U gave. The coupling is eQVzz, for the excited level's tabulated quadrupole moment Q of +231 mb (Stone, IAEA, INDC(NDS)-0833, 2021).", "The hyperfine field rests on the calculated magnetic order, leaves out its orbital and dipolar parts, which can be as large, and isn't given as a value. In our tests on two oxides, with parallel spins, it was 0.9 and 2.9 times the measured one.", "The isomer shift is against Ru metal, from the density at the nucleus by a straight line that is fitted to the measured shifts of 11 sites. Four of those are complex ions, which we calculated in salts of our own choice. We haven't compared this nucleus's calculated couplings with measured ones.", "Spin–orbit coupling is left out, which can move the gradients at and beside Bi. In our tests it moved some heavy elements' by next to nothing, and Bi's in Bi₂Se₃ by over half.", "The gradients are those of the magnetic state, whose order, uneven filling of the orbitals or slight distortion can give a site a gradient or an asymmetry that the structure's symmetry forbids.", "The gradient at Ru depends on how its open d shell is filled, which spin–orbit coupling, left out here, can change. In our tests on four salts of Fe with nearly degenerate d orbitals, the splittings were mostly 1.6 to 3 times too large.", "Where the asymmetry is near 1, the signs and Vzz's axis say little.", "The remaining notes are on the crystal's structure and ground state.", "The magnetic orders were compared without spin–orbit coupling, which is strong on Ru, and can change which is lowest.", "r²SCAN+U can choose the wrong magnetic order, or give one to a crystal that really has none."], "caution": "The crystal's structure or ground state is in some doubt; see the notes after the results.", "values": {"sites": {"Ru": {"isomer_shift_mm_per_s": -0.18, "quadrupole_coupling_mm_per_s": -0.35, "Vzz_1e21_V_per_m2": -4.5, "asymmetry": 0.91, "Vzz_axis": "along c", "contact_hyperfine_field_T": null}}}, "structure": {"cell": {"a": 6.654, "b": 6.71, "c": 6.709}, "sites": [["Bi", "4k", 0, 0, 0.2491], ["Mn", "2b", 0.5, 0, 0], ["Ru", "2c", 0.5, 0, 0.5], ["O", "4g", 0.2081, 0, 0], ["O", "4h", 0.2103, 0, 0.5], ["O", "8n", 0, 0.3193, 0.2618]], "relaxed_in": "r²SCAN+U (U = 1.7 eV on Mn)", "starting_structure": "a calculated one from the Alexandria database"}, "ground_state": {"method": "r²SCAN+U", "program": "dft", "energy_above_hull_meV_per_atom": 141, "magnetic_order": "antiferromagnetic", "kind_of_order_is_decided_in_this_method": false}, "notes_on_the_results": {"notes": ["At Ru the calculation gives a contact hyperfine field of size 27.2 T.", "By Löwdin's projections, Ru's d orbitals hold 6.09 electrons, and dxy + dx²−y² − (dxz + dyz)/2 − dz² is −0.06, with z along the axis of Vzz. These counts move charge from anions to cations, so they compare only between sites with like neighbours, and to about 0.03 electron. A positive imbalance makes Vzz more positive, but uneven p orbitals, which aren't counted, often outweigh it.", "The remaining notes are on the crystal's structure and ground state.", "The electrons with a U may settle in several states, and this is the lowest that a search found in this cell.", "The crystal comes out as a metal with its U, which suits insulators: a U favours moments, and an order of charges or orbitals that would open a gap can be missed."]}, "run_times": {"this_property": ["r²SCAN single point (24 atoms, 36 k-points, spin-polarised): 61 s on 4 vCPUs (AMD EPYC).", "r²SCAN single point, 2 runs (24 atoms, 288 k-points, spin-polarised): 68 to 78 s each on 16 vCPUs (AMD EPYC).", "r²SCAN single point with electric field gradients, 2 runs (24 atoms, spin-polarised): 61 s (288 k-points) and 1.8 min (640 k-points) on 16 vCPUs (AMD EPYC).", "Together these used 89 vCPU-minutes."]}}